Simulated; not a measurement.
{"formula": "V7Ge", "space_group": "Pm-3", "property": "surface energy and work function", "of": {"face": "(1 1 0)", "terminations": ["2 V, with VGe at 0.84 Å beneath it as cut", "2 V, with 2 V at 0.84 Å and VGe at 1.68 Å beneath it as cut"]}, "method": {"name": "r²SCAN on a slab", "program": "dft", "known_error": "In our r²SCAN tests, work functions were 0.2 eV too low on average and up to 0.7 (37 faces of 16 crystals), and five elements' mean surface energies within 21% of measurement; compounds' are untested."}, "notes": ["The surface stress is rough: in our test on one face of a metal, it went from 0.8 to 1.9 N/m with the mesh and the thickness.", "The cut breaks 56.6 V–V (2.31 to 2.90 Å) and 12.6 V–Ge (2.66 Å) bonds per nm², for the two new faces together.", "The slab's two sides differ, so its energy and stress are their means, and any pair of numbers is in the order of the terminations.", "The slab is bare and stoichiometric. A learned potential (PET-OMat) chose its cut and starting positions, from which r²SCAN relaxed it, with its middle held. A reconstruction may have been missed, and no other thickness was tried."], "values": {"mean_surface_energy_J_per_m2": 2.91, "work_function_eV": [3.98, 3.89], "mean_tensile_surface_stress_averaged_over_directions_N_per_m": 1.3, "outer_atoms_move_out_from_slab_middle_A": [{"V": -0.22}, {"V": -0.11}]}, "structure": {"cell": {"a": 4.74}, "sites": [["V", "1a", 0, 0, 0], ["V", "6f", 0.2441, 0, 0.5], ["Ge", "1b", 0.5, 0.5, 0.5]], "relaxed_in": "r²SCAN", "starting_structure": "a calculated one, made by putting other elements into a structure from the Materials Project or the Crystallography Open Database and relaxing it with the learned potential PET-OMat", "slab": {"atoms": 32, "thickness_A": 13.4, "surface_cell": {"a": 4.74, "b": 6.7, "gamma": 90.0}}}, "ground_state": {"method": "r²SCAN", "program": "dft", "energy_above_hull_meV_per_atom": 0, "magnetic_order": "none"}, "notes_on_the_results": {"notes": ["Relaxing forms new V–V bonds of 1.83 Å in place of severed ones.", "Another cut of this face gives 2.89 J/m².", "Another cut of this face gives 2.81 J/m², as the mean of its two sides."]}, "run_times": {"this_property": ["The learned potential PET-OMat, first guess at the structure, which DFT may not use (8 atoms): 8 s on 4 vCPUs (Intel Xeon).", "The learned potential PET-OMat, screening and relaxations of candidate slabs, 3 runs (at most 112 atoms): from 63 s (1 face) to 3.6 min (9 faces) on 16 vCPUs (AMD EPYC), summing to 5.8 min.", "r²SCAN relaxation in a fixed cell, 2 runs (cell with vacuum, 6 steps): 1.8 min (24 atoms, 64 k-points) and 3.0 min (32 atoms, 36 k-points) on 4 vCPUs (Intel Xeon 6975P-C).", "r²SCAN single point, 2 runs (cell with vacuum): 29 s (24 atoms, 144 k-points) and 30 s (32 atoms, 81 k-points) on 16 vCPUs (AMD EPYC).", "r²SCAN single point, 2 runs (8 atoms): 28 s (2,016 k-points) and 66 s (1,944 k-points) on 4 vCPUs.", "r²SCAN relaxation in a fixed cell, 4 runs (cell with vacuum): from 83 s (32 atoms, 48 k-points, 8 steps) to 2.6 min (32 atoms, 48 k-points, 12 steps) on 16 vCPUs (AMD EPYC), summing to 8.6 min.", "r²SCAN single point, 6 runs: from 30 s (16 atoms, 1,200 k-points) to 1.9 min (64 atoms, 60 k-points, cell with vacuum) on 16 vCPUs (AMD EPYC), summing to 7.6 min.", "r²SCAN single point (8 atoms, 2,160 k-points): 61 s on 4 vCPUs (AMD EPYC).", "Together these used 6.6 vCPU-hours.", "These runs were for 6 cuts of its faces together."]}}